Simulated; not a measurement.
{"formula": "Zr3Co2AuAl3", "space_group": "P-62m", "property": "orbital make-up of the electronic states", "method": {"name": "r²SCAN, with Löwdin's projections of the states", "program": "our DFT code", "known_error": "In our tests on 61 crystals, our DFT code and VASP agreed within 0.05 eV on a centre and 1 point on a share nine times in ten, but another choice of orbitals often changes a share by 10 to 60% of itself, and typically moves a centre by 0.1 eV, or by 0.3 for an early metal's d and 0.7 for a metal's p."}, "notes": ["Our DFT code projects the states on free atoms' orbitals, made orthogonal by Löwdin's method, and our own script averages over energy, so counts and shares are approximate.", "A shell's centre is the mean energy of the middle 80% of its filled states, over all its element's atoms, and its marks are the means around their 10% and 90% points. Its count includes its share of the bonds, so a formally empty shell has one too.", "Energies are from the Fermi level, and states are counted down to −12 eV, or −17 for Zr 4d and Al 3p. A shell may have gaps between its marks, so its centre is a mean and needn't be a level. Weight in a distant band can pull a mark far out, and the centre too.", "Densities of states are of both spins, and are converged to about 5%, except beside narrow peaks and in dips. Those at the Fermi level are averaged over about 0.1 eV, so beside a steep edge they take in its tail.", "The rest of the states lies in shells that aren't named, such as most elements' outer s, or in no orbital, as between the atoms. Most metals' empty p shells aren't projected on, so their neighbours' counts and shares take in part of that weight.", "These states are calculated without spin–orbit coupling, which would split Au 5d.", "The remaining notes are on the crystal's structure and ground state.", "r²SCAN puts the magnetic metals Cr, Fe and Co too low in energy beside many of their compounds, so one that has been made can seem unstable, most of all where that element is among its competing phases.", "r²SCAN can give a metal moments that are too large, or that the real one lacks, and can choose the wrong order."], "structure": {"cell": {"a": 7.174, "c": 3.401}, "sites": [["Zr", "3f", 0.4048, 0, 0], ["Co", "2d", "1/3", "2/3", 0.5], ["Au", "1a", 0, 0, 0], ["Al", "3g", 0.7259, 0, 0.5]], "relaxed_in": "r²SCAN", "starting_structure": "a calculated one from the Open Quantum Materials Database"}, "values": {"filled_shells": {"Zr 4d": {"electrons_per_atom": 3.1, "centre_eV": -2.23, "lower_mark_eV": -5.1, "upper_mark_eV": -0.6}, "Co 3d": {"electrons_per_atom": 7.8, "centre_eV": -2.12, "lower_mark_eV": -3.3, "upper_mark_eV": -0.9}, "Au 5d": {"electrons_per_atom": 9.5, "centre_eV": -6.36, "lower_mark_eV": -7.4, "upper_mark_eV": -4.5}, "Al 3p": {"electrons_per_atom": 2.4, "centre_eV": -3.03, "lower_mark_eV": -6.9, "upper_mark_eV": -0.7}}, "states_at_the_fermi_level_per_eV_per_atom": 0.21, "mean_states_per_eV_per_atom_in_ranges_from_the_fermi_level": {"−1.5 to 0 eV": 0.78, "−0.3 to 0 eV": 0.32, "0 to 0.3 eV": 0.21, "0 to 1.5 eV": 0.67}, "shares_at_the_fermi_level_percent": {"Zr 4d": 46, "Co 3d": 20, "Al 3p": 16, "Au 5d": 2, "the rest": 17}, "states_at_the_fermi_level_per_eV_per_atom_of_its_element": {"Zr 4d": 0.29, "Co 3d": 0.19, "Au 5d": 0.033, "Al 3p": 0.1}}, "ground_state": {"method": "r²SCAN", "program": "our DFT code", "energy_above_hull_meV_per_atom": 25, "magnetic_order": "antiferromagnetic"}, "notes_on_the_results": {"notes": ["Within 1.5 eV of the Fermi level the density of states, per eV and atom and averaged over about 0.1 eV, is highest (1.45) at −1.45 eV. Within 1.5 eV of the Fermi level it is lowest (0.21) at +0.05 eV."]}, "run_times": {"this_property": ["Our DFT code, r²SCAN single point with density of states (9 atoms, 360 k-points, 2,299-point k-mesh for the density of states, spin-polarised): 57 s on 16 vCPUs (AMD EPYC)."]}}